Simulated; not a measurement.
{"reaction": "GaMe2(OiPr) → GaHMe2 + Me2CO", "what": "β-Hydride elimination from OiPr in isopropoxodimethylgallium, in the gas", "ligands": {"Me": "methyl", "OiPr": "isopropoxo"}, "about": "Each species is calculated as one uncharged molecule in vacuum, in its lowest form found, whatever its form in a real solid, liquid or vapour. Molecules are chosen to fill series, and some have never been made.", "series": ["β-Hydride elimination from OiPr in MMe2(OiPr), in the gas", "β-Hydride elimination from X in GaMe2X, in the gas", "β-Hydride elimination from OiPr in Ga(OiPr)Z2, in the gas"], "method": {"program": "The DFT code, in Gaussian basis sets, with all electrons and scalar relativity (X2C).", "structures": "Shapes, conformers and spins were searched with the learned potential OrbMol-v2. The lowest few of each spin were then relaxed in PBE0-D3(BJ), which also gave the harmonic vibrations. That used x2c-TZVPPall on C and H, and the energies' basis on other atoms.", "energies": "Single points on those structures, each with a search for lower electronic states, in x2c-TZVPPall (quadruple zeta from K on) with added diffuse functions, and with no counterpoise correction. Open shells are unrestricted, and so is a singlet where that lowers it. Each species has the spin that is lowest in ωB97M-V, which is the main method. ωB97M(2) is a double hybrid.", "CCSD(T)": "On restricted Hartree–Fock orbitals, in x2c-TZVPPall, plus MP2's change on going to x2c-QZVPPall with added diffuse functions. Hf to Hg instead have cc-pwCVTZ-PP and cc-pwCVQZ-PP, with core potentials. The valence is correlated, with any shells just under it, and the rest is frozen. It isn't extrapolated to a complete basis.", "thermal_terms": "An ideal gas at 1 bar, of rigid rotors with PBE0-D3(BJ)'s unscaled harmonic vibrations. The entropy of modes under about 100 cm⁻¹ is damped by Grimme's formula. Only one conformer counts, so entropies and free energies of floppy molecules are rough. All the methods share these terms, and the spin–orbit shift.", "charges_and_bond_orders": "Intrinsic charges and spin populations come from the DFT code's own form of intrinsic atomic orbitals, and bond orders are Wiberg–Mayer indices in similar orbitals.", "spin_orbit_coupling": "Only degenerate radicals' first-order lowering is counted, from their PBE0 orbitals, or for a free atom from the DFT code's built-in PBE atom."}, "check_against_measurements": "This kind of step is unchecked, as the check had no such case. On 16 measured enthalpies of reductive elimination (of H2, CH4, SiH4 or a halogen, mostly from groups 13 and 14), ωB97M-V is off by a mean of 11 kJ/mol (3.7%), and passes the marks that were set beforehand.", "check_of_the_search": "Of 139 random reactions that were searched again, with 2.5 times the effort and other random starts, 0 of 263 species and 2 of 32 saddles came out over 4 kJ/mol lower. The largest fall in a barrier was 41 kJ/mol (13%). The reaction enthalpies moved by a mean of 0.1 kJ/mol (0.04%). That leaves out 1 whose repeat hadn't ended.", "products_less_reactants": {"enthalpy_at_298_K_kJ_per_mol": {"ωB97M-V": 116.4, "PBE0-D3(BJ)": 120.3, "r²SCAN-D4": 119.8, "ωB97M(2)": 121.9, "CCSD(T)": 125.7}, "agreement": "The 5 values agree on its sign. They span 9 kJ/mol, or 8% of ωB97M-V's.", "its_parts_kJ_per_mol": {"ωB97M-V electronic energy": 135.8, "spin–orbit shift": 0.0, "PBE0-D3(BJ) zero-point energy": -21.9, "heating to 298 K": 2.5}, "PBE0-D3(BJ)_entropy_at_298_K_J_per_mol_K": 171, "ωB97M-V_Gibbs_energy_at_1_bar_kJ_per_mol": {"298 K": 65, "500 K": 30, "700 K": -6}, "D3(BJ)_dispersion's_part_of_PBE0's_value_kJ_per_mol": 10.3}, "barrier": {"path": "One step, in the reactant's spin, in which a hydrogen moves from the ligand's β carbon to the centre, through a four-membered ring. No other mechanism was searched, and one may be faster.", "search": "It's the lowest found in 16 tries with the learned potential OrbMol-v2, refined in PBE0-D3(BJ). Only the potential's own saddle, which lies close by, was followed downhill to both sides.", "check_against_measurements": "This reaction counts as unchecked, as the check had too few cases like it. A check on 9 measured activation energies (of β-hydride elimination from alkyls of B, Al and Ga, and of the decay of SiH4, Si2H6 and GeH4) missed its marks, as only 5 gave a saddle in PBE0. With ωB97M-V added for such saddles, 9 of the same cases give one, and ωB97M-V is off by a mean of 10 kJ/mol (6.3%), and most on Si2H6, whose saddle lies under its products. Its changes between like molecules are 83% off, and too few are clear for a verdict.", "notes": ["In enthalpy the saddle lies below the separate products, so parting those takes more than this barrier."], "from_the_separate_reactants_to_the_saddle_without_tunnelling": {"enthalpy_at_298_K_kJ_per_mol": {"ωB97M-V": 116.1, "PBE0-D3(BJ)": 111.7, "r²SCAN-D4": 101.0, "ωB97M(2)": 120.1, "CCSD(T)": 121.9}, "agreement": "The 5 values agree on its sign. They span 21 kJ/mol, or 18% of ωB97M-V's.", "its_parts_kJ_per_mol": {"ωB97M-V electronic energy": 131.9, "spin–orbit shift": 0.0, "PBE0-D3(BJ) zero-point energy": -14.8, "heating to 298 K": -1.0}, "PBE0-D3(BJ)_entropy_at_298_K_J_per_mol_K": -16, "ωB97M-V_Gibbs_energy_at_1_bar_kJ_per_mol": {"298 K": 121, "500 K": 123, "700 K": 124}, "D3(BJ)_dispersion's_part_of_PBE0's_value_kJ_per_mol": -2.8}, "saddle_in_PBE0-D3(BJ)": {"imaginary_wavenumber_cm⁻¹": 472, "breaking": [{"bond": "C–H", "length_Å": 1.794, "order": 0.22}, {"bond": "Ga–O", "length_Å": 2.059, "order": 0.38}], "forming": [{"bond": "Ga–H", "length_Å": 1.666, "order": 0.59}], "moving_hydrogen's_intrinsic_charge_e": -0.17, "centre's_intrinsic_charge_e": 0.82, "atoms_Å": "Ga 0.000 0.000 0.000; C -1.117 -0.990 1.261; H -1.745 -1.709 0.732; H -1.767 -0.300 1.802; H -0.513 -1.534 1.988; C -0.498 1.218 -1.445; H -1.116 2.027 -1.051; H 0.380 1.656 -1.919; H -1.072 0.690 -2.209; C 3.202 0.857 -0.245; C 2.245 0.334 0.786; C 2.755 -0.736 1.707; O 1.297 1.081 1.179; H 2.678 1.463 -0.981; H 3.913 1.505 0.281; H 3.758 0.060 -0.735; H 1.422 -0.803 -0.331; H 3.320 -1.501 1.177; H 3.422 -0.245 2.425; H 1.935 -1.185 2.263"}}, "rates": {"method": "Transition-state theory for this one path, with no tunnelling or recrossing. It's capped where the step or its reverse would outrun the collisions of hard spheres 5 Å across. It's the forward rate alone, in the high-pressure limit, so a small molecule at a reactor's pressure can be far slower, and a surface far faster. The rates aren't checked against measurements, and an error of 10 kJ/mol changes one 8-fold at 300 °C. The methods share their entropies, whose error can be tenfold too, and isn't in the spread.", "200 °C": {"log10_of_the_rate_per_s": {"ωB97M-V": -0.5, "PBE0-D3(BJ)": 0.0, "r²SCAN-D4": 1.2, "ωB97M(2)": -1.0, "CCSD(T)": -1.2}, "spread_across_methods_in_powers_of_ten": 2.3, "in_ωB97M-V": {"set_by": "the saddle", "ΔH_kJ_per_mol": 116, "log10_of_the_prefactor_of_exp(−ΔH/RT)_per_s": 12.3}}, "300 °C": {"log10_of_the_rate_per_s": {"ωB97M-V": 1.9, "PBE0-D3(BJ)": 2.3, "r²SCAN-D4": 3.2, "ωB97M(2)": 1.5, "CCSD(T)": 1.3}, "spread_across_methods_in_powers_of_ten": 1.9, "in_ωB97M-V": {"set_by": "the saddle", "ΔH_kJ_per_mol": 116, "log10_of_the_prefactor_of_exp(−ΔH/RT)_per_s": 12.4}}, "400 °C": {"log10_of_the_rate_per_s": {"ωB97M-V": 3.5, "PBE0-D3(BJ)": 3.9, "r²SCAN-D4": 4.7, "ωB97M(2)": 3.2, "CCSD(T)": 3.1}, "spread_across_methods_in_powers_of_ten": 1.6, "in_ωB97M-V": {"set_by": "the saddle", "ΔH_kJ_per_mol": 116, "log10_of_the_prefactor_of_exp(−ΔH/RT)_per_s": 12.5}}}, "species": [{"species": "GaMe2(OiPr)", "name": "isopropoxodimethylgallium", "formula": "C5H13GaO", "spin": "singlet", "starts_relaxed": {"by the learned potential": 32, "by DFT, until clearly higher": 2}, "in_PBE0-D3(BJ)": {"bonds_to_the_centre": [{"ligand": "Me", "count": 2, "distances_Å": {"Ga–C": 1.953}, "bond_order": 0.87, "relaxed_force_constant_N_per_m": 234, "ligand's_intrinsic_charge_e": -0.3}, {"ligand": "OiPr", "count": 1, "distances_Å": {"Ga–O": 1.792}, "bond_order": 0.85, "relaxed_force_constant_N_per_m": 340, "ligand's_intrinsic_charge_e": -0.44}], "angles_degrees": {"C–Ga–C": [130], "C–Ga–O": [112, 118]}, "centre's_charge_e": {"intrinsic": 1.03, "Bader": 1.47}, "dipole_moment_D": 1.54, "highest_filled_level_eV": -7.43, "orbital_gap_eV": 7.0, "zero_point_energy_kJ_per_mol": 444.9, "entropy_at_298_K_J_per_mol_K": 447, "strongest_harmonic_infrared_bands_[cm⁻¹,km/mol]": [[657, 54], [778, 82], [1022, 101], [1166, 114], [3129, 92]], "atoms_Å": "Ga 0.000 0.000 0.000; C -0.622 -1.696 0.742; H -1.449 -2.101 0.159; H -0.984 -1.539 1.762; H 0.180 -2.434 0.781; C -0.998 1.466 -0.796; H -1.690 1.895 -0.069; H -0.316 2.246 -1.135; H -1.590 1.118 -1.644; C 4.060 -0.262 -0.044; C 2.712 -0.562 0.582; C 2.753 -0.419 2.093; O 1.763 0.319 0.026; H 4.007 -0.366 -1.129; H 4.356 0.764 0.185; H 4.830 -0.940 0.333; H 2.449 -1.605 0.344; H 3.500 -1.082 2.535; H 2.998 0.610 2.362; H 1.782 -0.666 2.531"}}, {"species": "GaHMe2", "name": "hydridodimethylgallium", "formula": "C2H7Ga", "spin": "singlet", "starts_relaxed": {"by the learned potential": 16, "by DFT, until clearly higher": 1}, "in_PBE0-D3(BJ)": {"bonds_to_the_centre": [{"ligand": "H", "count": 1, "distances_Å": {"Ga–H": 1.565}, "bond_order": 0.92, "relaxed_force_constant_N_per_m": 216, "ligand's_intrinsic_charge_e": -0.18}, {"ligand": "Me", "count": 2, "distances_Å": {"Ga–C": 1.959}, "bond_order": 0.9, "relaxed_force_constant_N_per_m": 232, "ligand's_intrinsic_charge_e": -0.31}], "angles_degrees": {"C–Ga–C": [121], "C–Ga–H": [119, 121]}, "centre's_charge_e": {"intrinsic": 0.8, "Bader": 1.27}, "dipole_moment_D": 0.6, "highest_filled_level_eV": -7.66, "orbital_gap_eV": 6.71, "zero_point_energy_kJ_per_mol": 203.4, "entropy_at_298_K_J_per_mol_K": 322, "strongest_harmonic_infrared_bands_[cm⁻¹,km/mol]": [[562, 59], [742, 66], [774, 87], [785, 68], [1936, 252]], "atoms_Å": "Ga 0.000 0.000 0.000; H -0.728 -0.701 -1.194; C -0.980 1.199 1.199; H -0.917 0.829 2.226; H -0.518 2.190 1.194; H -2.031 1.305 0.932; C 1.911 -0.339 0.271; H 2.302 0.150 1.163; H 2.475 0.019 -0.595; H 2.100 -1.412 0.346"}}, {"species": "Me2CO", "name": "acetone", "formula": "C3H6O", "smiles": "CC(C)=O", "spin": "singlet"}], "run_times": ["search over shapes, conformers and spins, with the learned potential OrbMol-v2, 3 runs (10 to 20 atoms): 17 to 175 s each on 4 vCPUs (AMD EPYC, Intel Xeon).", "PBE0-D3(BJ) relaxations and vibrations, in the DFT code (20 atoms): 191 s on 8 vCPUs (AMD EPYC).", "single points in four functionals, with PBE0's charges and bond orders, in the DFT code, 2 runs (20 atoms): 103 to 116 s each on 8 vCPUs (AMD EPYC).", "PBE0-D3(BJ) relaxations and vibrations, in the DFT code, 2 runs (10 atoms): 15 to 68 s each on 4 vCPUs (AMD EPYC).", "single points in four functionals, with PBE0's charges and bond orders, in the DFT code, 2 runs (10 atoms): 29 to 46 s each on 4 vCPUs (AMD EPYC).", "CCSD(T) in a triple-zeta basis, and MP2 in a quadruple-zeta one, in the DFT code, 2 runs (20 atoms): 305 to 318 s each on 16 vCPUs (AMD EPYC).", "CCSD(T) in a triple-zeta basis, and MP2 in a quadruple-zeta one, in the DFT code, 2 runs (10 atoms): 11 to 27 s each on 8 vCPUs (AMD EPYC).", "search for the saddle point, with the learned potential OrbMol-v2 (20 atoms): 444 s on 4 vCPUs (AMD EPYC).", "PBE0-D3(BJ) saddle search and vibrations, in the DFT code (20 atoms): 112 s on 8 vCPUs (AMD EPYC)."]}